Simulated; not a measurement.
{"formula": "Rb4Ge(P2S6)2", "space_group": "C2/c", "property": "the band gap in LAK, TASK, mTASK or HLE17, semilocal stand-ins for a hybrid", "method": {"name": "a meta-GGA made for gaps, starting from the crystal as relaxed in r²SCAN+rVV10", "program": "VASP 6.6.1", "settings": {"functional": "HLE17"}, "run_in": "HLE17", "in_general": "Each meta-GGA is self-consistent on the ground state's structure and magnetic order, without spin–orbit coupling. Against measured gaps, our mean signed errors for s–p semiconductors and for insulators over 4.5 eV were: TASK +0.1 and −0.5 eV, mTASK +0.4 and +0.5, LAK −0.2 and −2.4, HLE17 −0.3 and −1.7, and r²SCAN −0.6 and −2.5. All were low for oxides with empty d shells, and TASK averaged −0.7 in oxides and fluorides. VASP gives the levels, and our own scripts find the band edges. Any check in GPAW calls Libxc through a wrapper of our own for LAK and HLE17, and makes some of its PAW files afresh.", "caveats": ["HLE17's authors scaled its exchange and correlation empirically, partly to match semiconductors' measured band gaps, and this crystal may have been among those used."]}, "structure": {"cell": {"a": 12.175, "b": 7.989, "c": 23.532, "beta": 100.16}, "sites": [["Rb", "8f", 0.0913, 0.0756, 0.1874], ["Rb", "8f", 0.1873, 0.4783, 0.5479], ["Ge", "4e", 0, 0.5268, 0.25], ["P", "8f", 0.0913, 0.2959, 0.8726], ["P", "8f", 0.1483, 0.4357, 0.3843], ["S", "8f", 0.0442, 0.2997, 0.4204], ["S", "8f", 0.0693, 0.3414, 0.6809], ["S", "8f", 0.0705, 0.2141, 0.9484], ["S", "8f", 0.1425, 0.3686, 0.2936], ["S", "8f", 0.1843, 0.1656, 0.8267], ["S", "8f", 0.1938, 0.0624, 0.5779]], "relaxed_in": "r²SCAN+rVV10", "starting_structure": "a measured one from the Crystallography Open Database"}, "values": {"band_gap_in_HLE17_in_eV": 2.32, "excess_of_the_least_direct_gap_over_the_band_gap_in_HLE17_in_eV": 0.02}, "notes_on_the_results": {"notes": ["Band gap in HLE17, by VASP, on the structure that r²SCAN+rVV10 gave: 2.32 eV, indirect, from a point near k = (0.47, 0, −0.47) to Γ. At their nearest, the two edges' k-points lie 0.25 Å⁻¹ apart. The least direct gap is 2.33 eV, at Γ. Here k is in the reciprocal axes of the conventional cell.", "Band gap in r²SCAN+rVV10 itself, by our DFT code in the ground state: 2.44 eV, indirect, from a point near k = (0.48, 0, −0.48) to a point near k = (0, 0.08, 0)."]}, "run_times": {"this_calculation": ["VASP, HLE17 ground state and band-edge search (42 atoms, 12 k-points): 64 min on 16 vCPUs (AMD EPYC)."]}}